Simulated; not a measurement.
{"formula": "SmScO3", "space_group": "Pnma", "property": "relaxed structure and ground state", "method": {"name": "vdW-DF2", "program": "VASP 6.6.1", "in_general": "The crystal is relaxed with density functional theory in VASP, a plane-wave PAW code, using vdW-DF2, a nonlocal van der Waals functional, with spin. DFT starts from a learned potential's guess (PET-MAD or PET-OMat) where that lies near the starting structure, and from the starting structure too where the guess goes far. A few collinear magnetic orders are tried wherever a moment survives, and the relaxation keeps the starting symmetry unless such an order lowers it. All this is at 0 K, for perfectly ordered crystals, without zero-point energy, spin–orbit coupling or a Hubbard U. VASP gives the energies, forces and stresses, and our own optimiser moves the atoms and the cell, with the stress corrected for the finite cutoff.", "caveats": ["Holding 4f in the core can leave false steps in formation energy against La and Lu, which keep it in the valence. We haven't measured them in vdW-DF2. A frozen 4f shell overstates the lanthanides' contraction. In our r²SCAN tests against measured cells, insulators' volumes were typically 2% too large with Pr or Nd and 1 to 2% too small with Dy to Tm, against 0.5% too large with Y, La or Lu.", "Our PAW files hold the 4f electrons of Sm in the core, as those of a trivalent ion, so its 4f moments and levels are left out unless a method treats that shell by name."]}, "notes": ["Sm is calculated as trivalent, with its 4f electrons held in the core, so their moment and levels are left out.", "Holding 4f in the core can leave false steps in formation energy against La and Lu, which keep it in the valence. We haven't measured them in vdW-DF2. A frozen 4f shell overstates the lanthanides' contraction. In our r²SCAN tests against measured cells, insulators' volumes were typically 2% too large with Pr or Nd and 1 to 2% too small with Dy to Tm, against 0.5% too large with Y, La or Lu."], "structure": {"cell": {"a": 5.898, "b": 8.14, "c": 5.63}, "sites": [["Sm", "4c", 0.0595, 0.25, 0.484], ["Sc", "4a", 0, 0, 0], ["O", "4c", 0.4537, 0.25, 0.6161], ["O", "8d", 0.1971, 0.5606, 0.695]], "relaxed_in": "vdW-DF2", "starting_structure": "a measured one from the Crystallography Open Database", "before_relaxation": {"space_group": "Pnma", "cell": {"a": 5.762, "b": 7.967, "c": 5.534}, "sites": [["Sm", "4c", 0.0569, 0.25, 0.4854], ["Sc", "4a", 0, 0, 0], ["O", "4c", 0.4512, 0.25, 0.6118], ["O", "8d", 0.1944, 0.5606, 0.6986]]}}, "values": {"volume_Å3_per_atom": 13.52, "density_g_per_cm3": 5.98, "formation_energy_eV_per_atom": -3.856, "band_gap_eV": 4.26, "least_direct_gap_eV": 4.26, "magnetic_order_without_4f_moments": "none"}, "measured": ["Measured at an unlisted temperature: a = 5.762 Å, b = 7.967 Å and c = 5.534 Å (Liferovich and Mitchell, Journal of Solid State Chemistry 177, 2188, 2004; COD 1532830). The relaxed volume is 6.4% larger. In the measured cell, the relaxed fractional coordinates put every atom within 0.03 Å of its measured place."], "notes_on_the_results": {"notes": ["Relaxed SmScO₃: space group Pnma, 20 atoms in the primitive cell, 13.52 Å³ per atom, 5.98 g/cm³", "Neighbours: Sm has 8 O at 2.34 to 2.91 Å [1 more O at 3.44 Å]. Sc has 6 O (2 at 2.13 and 4 at 2.15 Å) [ScO₆ octahedron]. O1 has 2 Sc at 2.15 Å and 2 Sm at 2.34 and 2.44 Å. O2 has 2 Sc at 2.13 and 2.15 Å (144° apart) and 3 Sm (1 at 2.38, 1 at 2.66 and 1 at 2.91 Å). The shortest Sm–Sc distance is 3.30 Å and Sm–Sm 3.95 Å.", "Formation energy: −3.856 eV per atom, from rhombohedral Sm (space group R-3m), hcp Sc (space group P6_3/mmc) and O₂ molecules.", "Magnetism: no moments survive from a start with parallel spins. Sm's 4f moment is left out, since its 4f electrons are held in the core.", "Band gap (vdW-DF2): 4.26 eV, direct, at Γ."]}, "run_times": {"this_calculation": ["VASP, vdW-DF2 single point, 2 runs (20 atoms): 72 s (24 k-points, spin-polarised, light settings) and 98 s (72 k-points) on 32 vCPUs (AMD EPYC).", "The learned potential PET-OMat, finite-difference Hessian to precondition DFT's relaxation (20 atoms): 14 s on 4 vCPUs (Intel Xeon).", "VASP, vdW-DF2 relaxation (20 atoms, 24 k-points, 3 steps): 2.3 min on 32 vCPUs (AMD EPYC).", "VASP, vdW-DF2 single point with band energies (20 atoms, 36 k-points, bands at 76 k-points): 2.9 min on 32 vCPUs (AMD EPYC).", "Together these used 4.3 vCPU-hours."]}}